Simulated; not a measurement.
{"formula": "K3AgMn2Cl8", "space_group": "P-3m1", "property": "magnetic ground state among collinear orders", "method": {"name": "r²SCAN+U+rVV10 (U = 1.7 eV on Mn)", "program": "dft", "known_error": "On oxides and halides with a U in our tests, it told rightly whether a magnet has a net moment or is an antiferromagnet in 158 of 184, missed measured ordered moments by 0.3 μB on average, and gave an order to 10 of 11 that really have none. Its competing phases and elements may have used any of our builds. Put on one zero, their energies agreed within 0.13 meV per atom in nine of ten, but about one magnetic run in fifty ended in another state."}, "notes": ["The moments are spins alone, and a site's is that within a sphere whose radius is about 0.4 of its atom's shortest bond.", "A label such as Cl1 counts that element's sites, in the structure's order.", "In our tests on five chlorides and bromides, the gap in r²SCAN with a U was up to 1.5 eV too narrow."], "caution": "Some of these results are doubtful; see the notes after them.", "structure": {"cell": {"a": 7.166, "c": 8.927}, "sites": [["K", "1a", 0, 0, 0], ["K", "2d", "1/3", "2/3", 0.4039], ["Ag", "1b", 0, 0, 0.5], ["Mn", "2d", "1/3", "2/3", 0.8169], ["Cl", "2d", "1/3", "2/3", 0.0736], ["Cl", "6i", 0.1648, 0.8352, 0.693]], "relaxed_in": "r²SCAN+U+rVV10 (U = 1.7 eV on Mn)", "starting_structure": "a calculated one from the Alexandria database"}, "values": {"magnetic_order": "antiferromagnetic", "kind_of_order_is_decided_in_this_method": true, "net_moment_μB_per_formula_unit": 0.0, "site_moments_μB": {"Mn": [4.26, -4.26], "Cl1": [0.03, -0.03], "Cl2": [0.03, -0.03]}, "list_of_orders": [{"order": "the ground state's order (spins opposed in 2/3 of the Mn–Mn pairs at 5.27 Å and 2/3 at 7.01 Å)", "energy_meV_per_magnetic_atom": -2.3}, {"order": "spins opposed in 1/3 of the Mn–Mn pairs at 5.27 Å and 2/3 at 7.01 Å", "energy_meV_per_magnetic_atom": -2.2}, {"order": "spins opposed in 2/3 of the Mn–Mn pairs at 5.27 Å and 1/3 at 7.01 Å", "energy_meV_per_magnetic_atom": -1.8}, {"order": "spins opposed in 1/3 of the Mn–Mn pairs at 5.27 Å and 1/3 at 7.01 Å", "energy_meV_per_magnetic_atom": -1.6}, {"order": "spins opposed in all of the Mn–Mn pairs at 5.27 Å and all at 7.01 Å", "energy_meV_per_magnetic_atom": -1.6}, {"order": "parallel spins", "energy_meV_per_magnetic_atom": 0}]}, "ground_state": {"method": "r²SCAN+U+rVV10", "program": "dft", "energy_above_hull_meV_per_atom": 95}, "notes_on_the_results": {"notes": ["By their coarse meshes of k-points, the list's energies can be several meV off.", "Spins are opposed in 2/3 of the Mn–Mn pairs at 5.27 Å and in 2/3 at 7.01 Å. The spins form alternating (102) layers, 3.6 Å apart.", "This is the lowest state found from eight collinear starts. The list's distances and energies, per Mn, are from rougher runs with fewer k-points, on the structure relaxed from parallel spins. With the full k-points, and relaxed only where that promised a gain, this state lies 2.3 meV per Mn below parallel spins. Relaxing this order promised next to no gain, so its structure is the one to which the parallel start relaxed. The list leaves out further states, from −1.2 up."]}}